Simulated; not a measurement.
{"material": "amorphous SiO₂/largely crystalline HfO₂ with an oxide layer of 75% Sr and 25% Nb", "family": "dipole layers between amorphous silica and largely crystalline hafnia", "design": {"dopant": "Nb", "codopant": "Sr", "share": 75}, "added_cations_1e14_per_cm2": {"Nb": 1.81, "Sr": 5.44}, "method": "Learned potentials made this structure. NEP89 quenched the two films, and PET-MAD relaxed them, and then, with every mass set to 25 u, melted the middle of the stack at 5000 K, held it at 3200 K for 4.5 ps, cooled it to 1400 K in 9 ps and then to 100 K, and relaxed it. r²SCAN at 500 eV (PAW, Γ point, dipole correction) then relaxed it for up to 12 steps, towards 0.12 eV/Å. Atoms tagged 0 stayed where the potentials put them, and those tagged 2 moved as one body. The undoped stacks' and crystalline oxides' values were calculated beforehand in the DFT code, with the same PAW files. A threshold shift is the vacuum step of a blank, which is the same stack with a layer of HfO₂, less this stack's.", "check_against_measurements": "This method missed its check: for six elements, differences between mean shifts were 0.32 V off, where 0.25 was allowed and predicting no change gives 0.44. That supports a large change's direction, and not its size. The other quantities are unchecked. No measured shift was compared for Nb. Measured with Sr alone, in other stacks: the most negative of five caps of unknown dose (Kirsch et al., Applied Physics Letters, 2008), whose shifts were 0.25 to 0.6 V in size (Sivasubramani et al., VLSI Symposium 2007).", "limits": "There is no silicon channel, gate metal or fixed charge, and the layer was put at the interface by hand. The potentials have no explicit long-range electrostatics. PET-MAD's energies favour large dipoles more than r²SCAN's do, so it probably exaggerates differences between layers. The slab's free faces can set its gap. The melt's height is fixed by an assumed volume for each oxide, which the added thickness mostly repeats.", "note": "This is one small glass. Its step scatters from glass to glass by 0.6 to 1.2 V, depending on the layer, so only the mean of many is a prediction. A state's shares are as the DFT code divides it among the atoms, and another division would give other shares.", "zero_of_the_shifts": "The blank only adds HfO₂ to HfO₂, which should shift nothing, yet its vacuum step lies 0.26 ± 0.05 V from that of the stack with no layer, for an unknown cause. So the zero of these shifts is unsure by about that much, and those from the blank were mostly more negative than the measured ones.", "threshold_shift_of_all_cells_V": {"mean": -0.974, "standard_error": 0.083, "cells": 128, "mean_from_the_stack_with_no_layer": -0.709}, "r2SCAN": {"vacuum_step_hafnia_less_silica_eV": -1.094, "slab_gap_eV": 3.787, "highest_filled_state_shares": {"O": 0.95, "Si": 0.02, "Hf": 0.03, "Sr": 0.01, "Nb": 0.0}, "lowest_empty_state_shares": {"O": 0.33, "Si": 0.0, "Hf": 0.07, "Sr": 0.02, "Nb": 0.58}, "threshold_shift_V": -0.368, "largest_force_left_eV_per_angstrom": 0.108, "dopants": {"Nb": {"effective_coordination_number": 5.05, "oxygen_bond_angstrom": 1.941, "share_of_its_oxygens_on_Si": 0.18, "share_of_its_oxygens_on_Hf": 0.64}, "Sr": {"effective_coordination_number": 5.44, "oxygen_bond_angstrom": 2.512, "share_of_its_oxygens_on_Si": 0.25, "share_of_its_oxygens_on_Hf": 0.71}}, "Si_O_Si_bridges": 45, "oxygens_on_one_Si": 6, "O_O_bonds": 0}, "structure_from_the_learned_potentials": {"cell_angstrom": [10.5, 10.5, 29.0], "elements": "O Si O O O O O O O O O O O Si Si Si O O Si Si O O O O Si Si O Si Si O Si O Si O O O O Si O Si Si O O O Si O O O O O Si O O O O O O O Si O Si O Si O O Si Si Si Si O O O Hf O O Hf Hf O O O O O O O O O O O O Hf O O O Hf O Hf O O O O O O Hf O Hf O O Hf Hf Hf O O Hf O O O Hf Hf O O O O Hf O Hf Hf O Hf O Hf O Hf O O Hf Hf O O O Hf O O O Hf O O O O Sr Sr Nb Sr O O O Nb Sr Sr Sr O O O O", "tags": "0110011100010000110011011111000110010011100000101001011000011110001100111112112222211121222111121121222111221121222211221121212211222112221112121111111111111111111", "positions_angstrom": [[9.02, 7.674, 5.964], [7.894, 8.08, 11.99], [4.787, 5.768, 12.939], [6.569, 7.898, 8.573], [5.704, 0.952, 7.615], [4.498, 9.943, 11.439], [7.122, 6.668, 12.022], [2.488, 1.593, 9.835], [7.184, 9.766, 6.026], [5.627, 4.313, 5.397], [6.888, 3.154, 7.282], [1.852, 4.126, 10.675], [9.786, 10.264, 5.923], [10.114, 6.482, 6.302], [3.222, 9.884, 6.244], [6.782, 3.162, 5.654], [9.073, 8.168, 13.061], [0.43, 4.211, 14.78], [4.653, 4.762, 6.663], [9.652, 3.538, 5.938], [5.523, 5.988, 10.212], [3.203, 7.782, 10.82], [3.261, 10.345, 7.796], [5.672, 2.669, 9.666], [5.905, 5.644, 11.76], [2.01, 7.781, 9.696], [1.713, 9.402, 9.559], [0.797, 5.593, 13.984], [9.175, 4.836, 8.56], [6.327, 1.685, 5.163], [5.993, 0.391, 6.091], [6.765, 10.157, 9.876], [3.324, 8.923, 12.008], [0.166, 2.249, 5.796], [3.303, 5.57, 6.239], [0.304, 5.381, 12.451], [5.41, 5.811, 7.629], [2.508, 6.942, 6.656], [3.944, 8.175, 13.359], [5.486, 2.734, 11.266], [7.646, 8.94, 9.221], [2.224, 7.022, 8.248], [3.272, 8.268, 6.163], [9.987, 6.098, 7.894], [8.67, 9.215, 6.454], [1.891, 0.118, 5.622], [8.46, 8.31, 10.48], [4.352, 3.371, 7.5], [6.185, 1.377, 11.841], [10.084, 5.055, 5.491], [0.534, 0.724, 6.326], [9.875, 4.595, 10.014], [1.067, 7.062, 5.944], [1.448, 2.061, 12.328], [3.482, 0.852, 16.099], [8.748, 9.251, 8.076], [8.274, 3.358, 5.082], [9.363, 3.619, 7.521], [5.638, 2.512, 8.088], [3.907, 2.798, 11.69], [6.054, 10.327, 11.341], [2.423, 5.866, 14.001], [0.637, 5.223, 10.853], [4.597, 10.316, 5.523], [0.81, 0.624, 7.955], [6.348, 6.304, 8.829], [2.334, 2.615, 11.132], [3.89, 6.67, 13.986], [2.168, 0.381, 8.845], [7.698, 5.417, 8.824], [6.885, 9.341, 12.342], [0.922, 6.747, 10.359], [9.698, 3.162, 16.048], [8.461, 6.956, 16.807], [7.33, 0.78, 19.8], [2.132, 0.76, 23.485], [1.918, 9.969, 19.75], [8.947, 6.476, 19.404], [3.881, 7.159, 23.917], [3.881, 9.966, 23.858], [7.38, 9.968, 23.865], [7.383, 1.909, 23.916], [3.882, 4.717, 23.863], [3.82, 9.188, 20.194], [7.816, 3.426, 16.696], [4.47, 6.798, 15.479], [9.122, 4.763, 21.909], [2.315, 8.998, 17.833], [9.13, 7.485, 22.102], [9.131, 0.763, 23.488], [5.63, 10.011, 21.904], [2.467, 1.081, 18.558], [8.663, 9.236, 18.116], [5.677, 9.993, 19.703], [0.302, 8.837, 20.213], [2.132, 6.011, 23.49], [7.287, 8.698, 20.27], [6.263, 4.044, 11.826], [9.12, 10.012, 21.904], [5.792, 8.778, 18.068], [7.379, 4.719, 23.871], [5.63, 4.763, 21.908], [5.633, 0.762, 23.489], [6.185, 6.012, 18.407], [5.499, 4.68, 19.806], [4.006, 5.969, 19.957], [3.881, 1.907, 23.915], [0.382, 3.348, 22.39], [8.951, 10.484, 16.421], [2.351, 4.818, 19.825], [2.129, 4.759, 21.907], [9.106, 1.607, 18.224], [3.883, 8.597, 22.387], [2.132, 2.232, 22.098], [5.632, 7.484, 22.104], [2.129, 10.008, 21.902], [1.706, 0.001, 16.666], [9.208, 4.617, 19.677], [0.379, 9.967, 23.855], [0.382, 7.159, 23.915], [1.681, 6.186, 18.699], [0.271, 10.451, 18.096], [0.382, 8.596, 22.386], [9.263, 1.489, 15.077], [7.382, 3.352, 22.392], [9.232, 10.384, 19.745], [7.383, 7.161, 23.918], [3.882, 3.348, 22.389], [0.475, 3.7, 20.262], [7.054, 2.054, 18.125], [0.383, 1.908, 23.914], [9.13, 6.013, 23.493], [5.634, 2.235, 22.104], [7.437, 3.713, 20.052], [7.456, 7.576, 18.515], [5.632, 6.012, 23.493], [9.132, 2.236, 22.101], [0.38, 4.717, 23.861], [7.924, 9.1, 15.32], [0.658, 2.211, 18.634], [3.949, 3.434, 20.322], [2.131, 7.482, 22.1], [5.116, 1.04, 18.459], [7.381, 8.602, 22.39], [0.265, 9.708, 15.534], [2.018, 9.644, 12.49], [5.452, 3.45, 18.138], [7.604, 6.046, 14.469], [6.082, 4.93, 16.071], [2.508, 2.77, 14.394], [8.702, 7.334, 14.943], [0.178, 7.615, 17.809], [0.07, 6.756, 14.856], [4.098, 3.352, 16.035], [10.096, 3.969, 17.948], [3.846, 2.342, 17.566], [3.848, 7.217, 17.959], [5.508, 9.684, 15.723], [10.492, 10.431, 13.097], [7.056, 0.736, 16.67], [2.417, 3.499, 18.234], [0.411, 1.002, 20.28], [0.916, 2.004, 16.529]]}, "structure_after_r2SCAN": {"cell_angstrom": [10.5, 10.5, 29.0], "elements": "O Si O O O O O O O O O O O Si Si Si O O Si Si O O O O Si Si O Si Si O Si O Si O O O O Si O Si Si O O O Si O O O O O Si O O O O O O O Si O Si O Si O O Si Si Si Si O O O Hf O O Hf Hf O O O O O O O O O O O O Hf O O O Hf O Hf O O O O O O Hf O Hf O O Hf Hf Hf O O Hf O O O Hf Hf O O O O Hf O Hf Hf O Hf O Hf O Hf O O Hf Hf O O O Hf O O O Hf O O O O Sr Sr Nb Sr O O O Nb Sr Sr Sr O O O O", "tags": "0110011100010000110011011111000110010011100000101001011000011110001100111112112222211121222111121121222111221121222211221121212211222112221112121111111111111111111", "positions_angstrom": [[9.02, 7.674, 5.964], [8.136, 8.002, 11.913], [5.128, 5.595, 12.932], [6.569, 7.898, 8.573], [5.704, 0.952, 7.615], [4.752, 9.743, 11.451], [7.328, 6.613, 11.893], [2.613, 1.609, 9.756], [7.184, 9.766, 6.026], [5.627, 4.313, 5.397], [6.888, 3.154, 7.282], [1.972, 4.126, 10.492], [9.786, 10.264, 5.923], [10.114, 6.482, 6.302], [3.222, 9.884, 6.244], [6.782, 3.162, 5.654], [9.407, 8.0, 12.867], [0.86, 3.945, 14.64], [4.653, 4.762, 6.663], [9.652, 3.538, 5.938], [5.574, 5.944, 10.22], [3.249, 7.756, 10.786], [3.261, 10.345, 7.796], [5.738, 2.603, 9.654], [6.145, 5.547, 11.692], [2.032, 7.783, 9.698], [1.719, 9.413, 9.588], [1.172, 5.337, 13.87], [9.175, 4.836, 8.56], [6.327, 1.685, 5.163], [5.993, 0.391, 6.091], [6.903, 10.165, 9.894], [3.53, 8.807, 12.023], [0.166, 2.249, 5.796], [3.303, 5.57, 6.239], [0.534, 5.227, 12.388], [5.41, 5.811, 7.629], [2.508, 6.942, 6.656], [4.126, 7.955, 13.308], [5.618, 2.687, 11.247], [7.681, 8.91, 9.211], [2.224, 7.022, 8.248], [3.272, 8.268, 6.163], [9.987, 6.098, 7.894], [8.67, 9.215, 6.454], [1.891, 0.118, 5.622], [8.578, 8.255, 10.38], [4.352, 3.371, 7.5], [6.255, 1.319, 11.871], [10.084, 5.055, 5.491], [0.534, 0.724, 6.326], [9.922, 4.583, 9.991], [1.067, 7.062, 5.944], [1.58, 2.068, 12.205], [4.075, 0.491, 15.868], [8.748, 9.251, 8.076], [8.274, 3.358, 5.082], [9.363, 3.619, 7.521], [5.638, 2.512, 8.088], [4.033, 2.826, 11.644], [6.254, 10.258, 11.383], [2.788, 5.574, 13.861], [0.737, 5.182, 10.775], [4.597, 10.316, 5.523], [0.81, 0.624, 7.955], [6.348, 6.304, 8.829], [2.462, 2.649, 11.031], [4.188, 6.457, 13.942], [2.168, 0.381, 8.845], [7.698, 5.417, 8.824], [7.175, 9.299, 12.35], [0.949, 6.739, 10.352], [10.2, 2.829, 15.883], [8.998, 6.613, 16.568], [8.019, 0.451, 19.524], [2.808, 0.388, 23.23], [2.568, 9.63, 19.48], [9.591, 6.142, 19.153], [4.556, 6.787, 23.662], [4.556, 9.594, 23.602], [8.055, 9.596, 23.61], [8.058, 1.537, 23.661], [4.557, 4.345, 23.608], [4.484, 8.844, 19.915], [8.345, 3.18, 16.461], [4.814, 6.569, 15.408], [9.797, 4.391, 21.654], [2.889, 8.666, 17.565], [9.806, 7.113, 21.846], [9.806, 0.391, 23.232], [6.305, 9.639, 21.649], [3.089, 0.74, 18.283], [9.328, 8.884, 17.876], [6.352, 9.682, 19.465], [0.968, 8.494, 19.951], [2.807, 5.639, 23.235], [7.964, 8.368, 20.03], [6.52, 3.95, 11.71], [9.796, 9.64, 21.648], [6.464, 8.485, 17.841], [8.055, 4.347, 23.616], [6.306, 4.391, 21.653], [6.308, 0.39, 23.234], [6.784, 5.703, 18.195], [6.139, 4.325, 19.557], [4.644, 5.591, 19.773], [4.557, 1.535, 23.66], [1.058, 2.976, 22.134], [9.53, 10.197, 16.238], [2.99, 4.452, 19.575], [2.804, 4.387, 21.652], [9.725, 1.322, 17.818], [4.559, 8.225, 22.131], [2.808, 1.86, 21.843], [6.307, 7.112, 21.849], [2.804, 9.636, 21.647], [2.27, -0.349, 16.376], [9.861, 4.294, 19.456], [1.055, 9.595, 23.6], [1.058, 6.787, 23.66], [2.314, 5.861, 18.514], [0.891, 10.165, 17.852], [1.058, 8.224, 22.13], [9.778, 1.197, 14.846], [8.057, 2.98, 22.137], [9.894, 10.002, 19.512], [8.058, 6.789, 23.663], [4.558, 2.976, 22.134], [1.135, 3.341, 20.015], [7.661, 1.769, 17.891], [1.059, 1.536, 23.659], [9.806, 5.641, 23.238], [6.309, 1.863, 21.848], [8.094, 3.361, 19.779], [8.085, 7.235, 18.28], [6.308, 5.64, 23.238], [9.807, 1.864, 21.846], [1.056, 4.345, 23.605], [8.42, 8.822, 15.176], [1.29, 1.876, 18.365], [4.607, 3.058, 20.066], [2.807, 7.11, 21.845], [5.732, 0.724, 18.251], [8.056, 8.23, 22.134], [0.759, 9.408, 15.302], [2.356, 9.693, 12.56], [6.04, 3.139, 17.869], [7.998, 5.86, 14.227], [6.572, 4.657, 15.829], [2.939, 2.476, 14.213], [9.148, 7.096, 14.728], [0.798, 7.198, 17.494], [0.527, 6.541, 14.728], [4.69, 2.98, 15.757], [10.714, 3.663, 17.729], [4.457, 1.988, 17.305], [4.483, 6.97, 17.879], [6.056, 9.41, 15.544], [10.737, 10.394, 12.916], [7.624, 0.46, 16.449], [3.043, 3.164, 17.966], [1.037, 0.671, 20.02], [1.521, 1.668, 16.248]]}, "run_times": ["melt and quench of 2 cells with the learned potential PET-MAD, 64 runs (163 atoms): 3,030 to 8,620 s each on 4 vCPUs (AMD EPYC, Intel Xeon).", "r²SCAN relaxation, 128 runs (163 atoms): 146 to 1,236 s each on 16 vCPUs (AMD EPYC, Intel Xeon).", "HSE06 single point, 4 runs (163 atoms): 432 to 804 s each on 16 vCPUs (AMD EPYC)."]}